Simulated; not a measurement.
{"formula": "CaIn4", "space_group": "C2/m", "property": "electric field gradients and quadrupole couplings", "method": {"name": "r²SCAN", "program": "dft", "known_error": "In our tests on 74 crystals, 83 quadrupole couplings of various elements lay typically 10% from the measured ones, and within 25% four times in five, though small ones can be far off."}, "notes": ["The gradients are for atoms at rest. Vzz is the tensor's principal value of largest size. A coupling is the size of eQVzz/h, for the isotope's tabulated quadrupole moment Q (Stone, IAEA, INDC(NDS)-0833, 2021). A site's number counts its element's sites in the structure's order.", "Spin–orbit coupling is left out, which can move the gradients at and beside In. In our tests it moved some heavy elements' by next to nothing, and Bi's in Bi₂Se₃ by over half."], "caution": "Some of these results are doubtful; see the notes after them.", "structure": {"cell": {"a": 12.829, "b": 4.753, "c": 9.672, "beta": 110.8}, "sites": [["Ca", "4i", 0.1331, 0, 0.1921], ["In", "4i", 0.1835, 0, 0.8603], ["In", "4i", 0.1886, 0, 0.5571], ["In", "4i", 0.4285, 0, 0.0877], ["In", "4i", 0.4401, 0, 0.5972]], "relaxed_in": "r²SCAN", "starting_structure": "a calculated one, made by putting other elements into a structure from the Materials Project or the Crystallography Open Database and relaxing it with the learned potential PET-OMat"}, "values": {"sites": {"Ca": {"Vzz_1e21_V_per_m2": 1.18, "asymmetry": 0.61, "isotope": "43Ca", "quadrupole_coupling_size_MHz": 1.17, "highest_NQR_line_MHz": 0.24}, "In1": {"Vzz_1e21_V_per_m2": 11.1, "asymmetry": 0.69, "Vzz_axis": "at 81° to its shortest bond (to In)", "isotope": "115In", "quadrupole_coupling_size_MHz": 208, "highest_NQR_line_MHz": 33.3}, "In2": {"Vzz_1e21_V_per_m2": 8.02, "asymmetry": 0.93, "Vzz_axis": "at 56° to its shortest bond (to In)", "isotope": "115In", "quadrupole_coupling_size_MHz": 150, "highest_NQR_line_MHz": 23.1}, "In3": {"Vzz_1e21_V_per_m2": 3.24, "asymmetry": 0.84, "Vzz_axis": "at 26° to its shortest bond (to In)", "isotope": "115In", "quadrupole_coupling_size_MHz": 60.5, "highest_NQR_line_MHz": 9.48}, "In4": {"Vzz_1e21_V_per_m2": -9.75, "asymmetry": 0.02, "Vzz_axis": "at 12° to its shortest bond (to In)", "isotope": "115In", "quadrupole_coupling_size_MHz": 182, "highest_NQR_line_MHz": 30.3}}}, "ground_state": {"method": "r²SCAN", "program": "dft", "energy_above_hull_meV_per_atom": 8, "magnetic_order": "none"}, "notes_on_the_results": {"notes": ["By Löwdin's projections, In1's p orbital along the axis of Vzz holds 0.55 electrons, and the two across it 0.73 each on average; In2's p orbital along the axis of Vzz holds 0.57 electrons, and the two across it 0.72 each on average; In4's p orbital along the axis of Vzz holds 0.78 electrons, and the two across it 0.64 each on average. These counts move charge from anions to cations, so they compare only between sites with like neighbours, and to about 0.03 electron. In our tests an imbalance of under 0.2 electron followed the gradient poorly.", "At Ca, a coarser mesh of k-points may change the gradient by up to a quarter, or by 0.04 × 10²¹ V/m² where it is small.", "Where the asymmetry is near 1, Vzz's sign and axis say little.", "The remaining notes are on the crystal's structure and ground state.", "Learned potentials relaxed some other structures of this formula and put them higher, and DFT didn't calculate them, so one may still be lower."]}, "run_times": {"this_property": ["r²SCAN single point with electric field gradients, 2 runs (10 atoms): 20 s (768 k-points) and 34 s (1,512 k-points) on 16 vCPUs (AMD EPYC).", "r²SCAN single point (10 atoms, 384 k-points): 21 s on 16 vCPUs (AMD EPYC).", "Together these used 20 vCPU-minutes."]}}